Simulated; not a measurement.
{"formula": "Y6GeAs2Se3", "space_group": "C2/m", "property": "Bader charges", "method": {"name": "r²SCAN, with Bader's analysis of the density", "program": "our DFT code", "known_error": "In our tests on over 100 crystals, our DFT code's and VASP's mean charges of an element differed by 0.01 e in the median, and by about 0.3 e at most, in perchlorates, where our DFT code's match a calculation with all the electrons."}, "notes": ["A Bader charge is not an oxidation state: in a salt it's usually smaller, and in an alloy it also counts how the atoms share the space.", "Our own script averages the atoms' charges, and gives any maximum of the density on a bond between two like atoms of a non-metal or metalloid to those atoms.", "Electrons between the atoms, as in an electride, count as an atom's unless the density has a maximum there."], "values": {"mean_charges_e": {"Y": 1.77, "Ge": -2.15, "As": -1.95, "Se": -1.53}, "mean_basin_volumes_Å3": {"Y": 15.9, "Ge": 34.0, "As": 33.3, "Se": 32.9}}, "structure": {"cell": {"a": 17.946, "b": 4.106, "c": 8.235, "beta": 103.44}, "sites": [["Y", "4i", 0.162, 0, 0.0882], ["Y", "4i", 0.1691, 0, 0.5764], ["Y", "4i", 0.498, 0, 0.7599], ["Ge", "2a", 0, 0, 0], ["As", "4i", 0.3328, 0, 0.6656], ["Se", "2c", 0, 0, 0.5], ["Se", "4i", 0.3321, 0, 0.1674]], "relaxed_in": "r²SCAN", "starting_structure": "a calculated one from the Alexandria database"}, "ground_state": {"method": "r²SCAN", "program": "our DFT code", "energy_above_hull_meV_per_atom": 6, "magnetic_order": "none"}, "run_times": {"this_property": ["Our DFT code, r²SCAN single point with Bader charges (12 atoms, 288 k-points): 21 s on 16 vCPUs (AMD EPYC)."]}}